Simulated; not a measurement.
{"formula": "Sr3Rh2Sn4", "space_group": "C2/m", "property": "orbital make-up of the electronic states", "method": {"name": "r²SCAN, with Löwdin's projections of the states", "program": "our DFT code", "known_error": "In our tests on 61 crystals, our DFT code and VASP agreed within 0.05 eV on a centre and 1 point on a share nine times in ten, but another choice of orbitals often changes a share by 10 to 60% of itself, and typically moves a centre by 0.1 eV, or by 0.3 for an early metal's d and 0.7 for a metal's p."}, "notes": ["Our DFT code projects the states on free atoms' orbitals, made orthogonal by Löwdin's method, and our own script averages over energy, so counts and shares are approximate.", "A shell's centre is the mean energy of the middle 80% of its filled states, over all its element's atoms, and its marks are the means around their 10% and 90% points. Its count includes its share of the bonds, so a formally empty shell has one too.", "Energies are from the Fermi level, and states are counted down to −12 eV, or −17 for Sn 5s and Sn 5p. A shell may have gaps between its marks, so its centre is a mean and needn't be a level. Weight in a distant band can pull a mark far out, and the centre too.", "Densities of states are of both spins, and are converged to about 5%, except beside narrow peaks and in dips. Those at the Fermi level are averaged over about 0.1 eV, so beside a steep edge they take in its tail.", "The rest of the states lies in shells that aren't named, such as most elements' outer s, or in no orbital, as between the atoms. Most metals' empty p shells aren't projected on, so their neighbours' counts and shares take in part of that weight.", "The empty d shell of Sr is projected on for the shares, and not for the counts.", "The d shell of Sr is wide enough to take in part of the neighbours' states, so its weight at the Fermi level can be too high.", "These states are calculated without spin–orbit coupling, which would split Sn 5p."], "structure": {"cell": {"a": 11.924, "b": 4.73, "c": 8.979, "beta": 103.84}, "sites": [["Sr", "2a", 0, 0, 0], ["Sr", "4i", 0.3892, 0, 0.3081], ["Rh", "4i", 0.3011, 0, 0.6245], ["Sn", "4i", 0.1118, 0, 0.4033], ["Sn", "4i", 0.2834, 0, 0.9122]], "relaxed_in": "r²SCAN", "starting_structure": "a calculated one from the Alexandria database"}, "values": {"filled_shells": {"Rh 4d": {"electrons_per_atom": 8.6, "centre_eV": -2.31, "lower_mark_eV": -3.6, "upper_mark_eV": -1.0}, "Sn 5s": {"electrons_per_atom": 1.6, "centre_eV": -7.42, "lower_mark_eV": -8.8, "upper_mark_eV": -3.7}, "Sn 5p": {"electrons_per_atom": 3.1, "centre_eV": -2.33, "lower_mark_eV": -4.5, "upper_mark_eV": -0.5}}, "states_at_the_fermi_level_per_eV_per_atom": 0.56, "mean_states_per_eV_per_atom_in_ranges_from_the_fermi_level": {"−1.5 to 0 eV": 0.63, "−0.3 to 0 eV": 0.54, "0 to 0.3 eV": 0.5, "0 to 1.5 eV": 0.49}, "shares_at_the_fermi_level_percent": {"Sn 5p": 37, "Sr 4d": 28, "Rh 4d": 25, "Sn 5s": 3, "the rest": 6}, "states_at_the_fermi_level_per_eV_per_atom_of_its_element": {"Sr 4d": 0.48, "Rh 4d": 0.63, "Sn 5s": 0.043, "Sn 5p": 0.47}}, "ground_state": {"method": "r²SCAN", "program": "our DFT code", "energy_above_hull_meV_per_atom": 39, "magnetic_order": "none"}, "notes_on_the_results": {"notes": ["Within 1.5 eV of the Fermi level the density of states, per eV and atom and averaged over about 0.1 eV, is highest (0.94) at the lower end of that range. Within 1.5 eV of the Fermi level it is lowest (0.42) at the upper end of that range."]}, "run_times": {"this_property": ["Our DFT code, r²SCAN single point with density of states, 2 runs (9 atoms, 256 k-points, 1,800-point k-mesh for the density of states): 46 to 59 s each on 16 vCPUs (AMD EPYC).", "Of these, the runs added for the analysis of the shells (methods run: r²SCAN) used 16 vCPU-minutes.", "Of these, the runs added for the analysis of the Fermi level (methods run: r²SCAN) used 12 vCPU-minutes.", "A calculation may also rest on runs that weren't added for it."]}}